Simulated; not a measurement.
{"formula": "Y6Sn2BiTe3", "space_group": "C2/m", "property": "optical response and colour of a metal", "method": {"name": "r²SCAN+rVV10", "program": "dft", "known_error": "In our tests on 21 metals, its reflectance near 633 nm missed the measured one by 4 percentage points in the median, but by 19 to 28 in copper, TiN and AuAl₂, and in an earlier test by 38 in VN."}, "notes": ["The spectrum is that of independent particles, without local fields or spin–orbit coupling. The free electrons' damping isn't calculated, but taken as 0.1 eV. The transitions between bands are smeared by 0.1 eV, and their lifetimes, which would smooth peaks and dips, are left out.", "A reflectance is a flat surface's at normal incidence, and the colour is that of its mirror reflection in daylight. They and ε are means over polarisations. The film is free-standing and has that mean ε, and the sunlight is AM1.5G. The sphere is far smaller than the wavelength, and a value for a range is a mean over photon energy.", "The lowest plasmon is taken as the first energy at which ε₁ rises through zero with an ε₂ under 2, or under 5 if that zero is sharp. The strongest peak of energy loss can lie far higher."], "structure": {"cell": {"a": 19.141, "b": 4.39, "c": 8.785, "beta": 103.16}, "sites": [["Y", "4i", 0.1669, 0, 0.0959], ["Y", "4i", 0.1702, 0, 0.5753], ["Y", "4i", 0.4946, 0, 0.7501], ["Sn", "4i", 0.3332, 0, 0.6665], ["Bi", "2a", 0, 0, 0], ["Te", "2c", 0, 0, 0.5], ["Te", "4i", 0.3353, 0, 0.1661]], "relaxed_in": "r²SCAN+rVV10", "starting_structure": "a calculated one from the Alexandria database"}, "values": {"unscreened_plasma_energy_of_free_electrons_eV": 3.02, "least_unscreened_plasma_energy_over_polarisations_eV": 2.93, "polarisation_of_plasmon_and_onset": "none, as they are those of the mean ε", "lowest_plasmon_eV": 0.7, "interband_onset_eV": null, "width_of_clear_window_above_plasmon_eV": 0.0, "reflectance_percent": {"450 nm": 36, "550 nm": 37, "633 nm": 38, "650 nm": 39}, "permittivity_at_633_nm": {"ε1": 6.7, "ε2": 11}, "interband_ε2": {"0.5 eV": 0.57, "0.75 eV": 2.1, "1 eV": 7.4, "1.25 eV": 10, "1.5 eV": 12, "2 eV": 11, "3 eV": 9.4, "5 eV": 8.7}, "colour_CIELAB": {"L*": 67, "a*": 0, "b*": 2, "C*": 2}, "sunlight_absorbed_by_an_opaque_piece_percent": 61, "daylight_through_a_10_nm_film_percent": 38, "width_of_hyperbolic_range_eV": 0.0, "absorption_of_a_small_sphere_in_water_um2_per_um3": {"400 to 700 nm": 14, "700 to 1350 nm": 5.3}, "mean_interband_ε2_from_800_to_2500_nm": 6.7}, "ground_state": {"method": "r²SCAN+rVV10", "program": "dft", "energy_above_hull_meV_per_atom": 3, "magnetic_order": "none"}, "notes_on_the_results": {"notes": ["The free electrons' plasma energy is 3.02 eV (3.1 along b, 3.0 at 26° from c and 2.9 at 13° from a). With the transitions between bands, the lowest plasmon lies at 0.70 eV, where the mean ε₁ rises through zero and ε₂, with the free electrons' part, is 4.0. With such a loss a zero counts only if its width is under a fifth of its energy, and this one's width is 0.12 eV, which depends on the assumed damping.", "Up to 8 eV, the mean ε₂ of the transitions between bands has a local peak of 12 at 1.7 eV. It is already over 1 at 0.3 eV, the lowest energy that is looked at, so no onset is given. But it falls under 1 higher up. Counting only energies below 5 eV, it stays there longest from 0.40 eV, and that stretch ends at 0.66 eV. It is over 1 at the plasmon, so no clear window, in which it would stay under 1, opens there.", "Between 0.5 and 5 eV, a small sphere of it in water absorbs with its most prominent peak at 0.66 eV, where its cross-section for each volume is 16 μm² per μm³ and ε is −4.4 + 3.4i for the polarisation that absorbs most. By 5 eV that cross-section has risen further, to 50. The sphere's plasmon needs ε₁ near −3.5 and a small ε₂.", "From 5.26 eV to 5.71 eV, ε₁ is negative for one polarisation and positive for another, and that is the widest of several such stretches. But to count as hyperbolic it has to be larger in size than ε₂ in both, and no such range is 0.05 eV wide. Within that stretch it comes nearest at 5.49 eV, where ε is −0.76 + 8.5i at 51° from a and 0.66 + 7.6i at 38° from c."]}, "run_times": {"this_property": ["r²SCAN+rVV10 single point with independent-particle optics (12 atoms, 200 k-points, 100-point k-mesh for the optics, 207 bands, k·p interpolation between the k-points): 83 s on 16 vCPUs (AMD EPYC)."]}}